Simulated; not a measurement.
{"formula": "Na6AgCl8", "space_group": "Fm-3m", "property": "Bader charges", "method": {"name": "r²SCAN, with Bader's analysis of the density", "program": "our DFT code", "known_error": "In our tests on over 100 crystals, our DFT code's and VASP's mean charges of an element differed by 0.01 e in the median, and by about 0.3 e at most, in perchlorates, where our DFT code's match a calculation with all the electrons."}, "notes": ["Sites are numbered by element in the order of the structure's list, and are given only where an element's atoms differ by 0.05 e or more.", "A Bader charge is not an oxidation state: in a salt it's usually smaller, and in an alloy it also counts how the atoms share the space.", "Our own script averages the atoms' charges, and gives any maximum of the density on a bond between two like atoms of a non-metal or metalloid to those atoms.", "Electrons between the atoms, as in an electride, count as an atom's unless the density has a maximum there.", "The remaining notes are on the crystal's structure and ground state.", "Without a U, r²SCAN can turn an insulating oxide or halide with moments into a metal.", "r²SCAN can give a metal moments that are too large, or that the real one lacks, and can choose the wrong order."], "caution": "The crystal's structure or ground state is in some doubt; see the notes after the results.", "values": {"mean_charges_e": {"Na": 0.88, "Ag": 0.83, "Cl": -0.77}, "charges_of_unlike_sites_e": {"Cl1": -0.88, "Cl2": -0.73}, "mean_basin_volumes_Å3": {"Na": 9.1, "Ag": 16.7, "Cl": 34.0}}, "structure": {"cell": {"a": 11.166}, "sites": [["Na", "24d", 0, 0.25, 0.25], ["Ag", "4a", 0, 0, 0], ["Cl", "8c", 0.25, 0.25, 0.25], ["Cl", "24e", 0.2356, 0, 0]], "relaxed_in": "r²SCAN", "starting_structure": "a calculated one, made by putting other elements into a structure from the Materials Project or the Crystallography Open Database and relaxing it with the learned potential PET-OMat"}, "ground_state": {"method": "r²SCAN", "program": "our DFT code", "energy_above_hull_meV_per_atom": 16, "magnetic_order": "ferromagnetic"}, "notes_on_the_results": {"notes": ["The remaining notes are on the crystal's structure and ground state.", "The Ag ions lie on a symmetry axis and, by a rough count from the net moment, may have their d level partly filled. Uniform strains that split it led to no clearly lower state, but no run started from a Jahn–Teller distortion that alternates from ion to ion. So r²SCAN could have missed a gap that needs such a distortion, or an order of the orbitals or charges.", "The ground state's Fermi level lies about 0.1 eV below a gap of about 4.4 eV, with 1 hole between them for every 15 atoms."]}, "run_times": {"this_property": ["Our DFT code, r²SCAN single point with Bader charges (15 atoms, 8×8×8 k-mesh, spin-polarised): 30 s on 16 vCPUs (Intel Xeon)."]}}